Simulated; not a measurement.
{"formula": "Cu(BF4)2", "space_group": "C2/m", "property": "magnetic ordering temperature, exchange couplings and magnons", "method": {"name": "r²SCAN+U+rVV10 (U = 3 eV on Cu) fit to collinear orders' energies, with a classical Monte Carlo", "program": "The DFT code and UppASD 6.0.2", "known_error": "Our tests had too few crystals with such spins to give its error."}, "notes": ["These values belong to the calculated collinear order, which may well not be the real one, and another order would have others.", "The couplings are from the energies of collinear orders, with the relaxed crystal held. 10 runs were made, in cells of up to 22 atoms. The k-meshes have 40 to 45 points.", "The remaining notes are on the crystal's structure and ground state.", "In our tests on five chlorides and bromides, the gap in r²SCAN with a U was up to 1.5 eV too narrow. We have tested no fluoride, whose gap may be several eV too narrow.", "r²SCAN+U+rVV10 can choose the wrong magnetic order, or give one to a crystal that really has none."], "caution": "The crystal's structure or ground state is in some doubt; see the notes after the results.", "values": {"curie_temperature_K": null}, "structure": {"cell": {"a": 9.059, "b": 5.769, "c": 4.824, "beta": 97.07}, "sites": [["Cu", "2a", 0, 0, 0], ["B", "4i", 0.2004, 0, 0.6726], ["F", "4i", 0.1615, 0, 0.3863], ["F", "4i", 0.3475, 0, 0.7492], ["F", "8j", 0.1262, 0.1927, 0.7941]], "relaxed_in": "r²SCAN+U+rVV10 (U = 3 eV on Cu)", "starting_structure": "a calculated one from the Alexandria database"}, "ground_state": {"method": "r²SCAN+U+rVV10", "program": "dft", "energy_above_hull_meV_per_atom": 42, "magnetic_order": "ferromagnetic", "kind_of_order_is_decided_in_this_method": false}, "notes_on_the_results": {"notes": ["Without a U, this fit gave KCuF₃ five times its measured temperature, so with spins on Cu none of the figures below is given as a value.", "They are fitted to E = −Σ J e·e over pairs of unit vectors, so a positive J favours parallel spins. There are 5 couplings, out to 7.5 Å, which take in those of longer bonds. They have as many terms as there are energies, so nothing tests the fit. The spins are Cu 1.0 μB, by the orders' net moments.", "No coupling reaches 0.01 meV, so its spins are as good as free, and there are no values.", "The remaining notes are on the crystal's structure and ground state.", "The crystal's relaxation moved far from the starting structure.", "The magnetic order is undecided, since the lowest states are too close to rank with confidence."]}, "run_times": {"this_property": ["r²SCAN+U+rVV10 single point, 10 runs (22 atoms, spin-polarised): from 8 s (40 k-points) to 16 s (45 k-points) on 16 vCPUs (AMD EPYC), summing to 1.8 min."]}}